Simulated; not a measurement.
{"material": "HfO2, as a (101) film at -2% biaxial strain", "wanted": "its permittivity, stiffness and piezoelectric constants", "series": ["HfO2, in a cell of 32 formula units, as a film at -2% strain: the film's plane changes", "Fluorite oxides, in a cell of 32 formula units, as a (101) film at -2% strain: the host changes", "HfO2, in a cell of 32 formula units, as a (101) film: the strain changes"], "method": "Plane-wave PAW DFT in our DFT code, at 0 K, in a neutral periodic cell of 32 formula units, Hf32O64, with a smooth cutoff centred at 570 eV (510 in HSE06). Structures were searched with the learned potential PET-MAD, and relaxed on the forces of r²SCAN+rVV10. The film is a bulk cell with no surfaces, whose plane is held at this strain from the same composition's stress-free polar phase (positive is tensile). It can stretch and shear out of that plane. The other phases are clamped to that plane, each in the lowest of the orientations that fit it best. One that wasn't found may last in an orientation that fits less well. Values in r²SCAN, PBEsol and LDA are each relaxed again in that functional, on its own lattice. Gaps are between the last filled and the first empty level on four k-points that include Γ, after a search for lower electronic states, and HSE06's are on the r²SCAN+rVV10 structures. Optical permittivities and Born charges are by perturbation theory, on k-points that our DFT code refines. The ions' harmonic response, the stiffness and the Berry phases are by finite differences on the k-point (¼, ¼, ¼).", "definitions": "Permittivities are relative and at fixed strain, stiffnesses are at fixed field, and piezoelectric constants are the proper ones. All are those of one domain, with no part from moving walls, hopping defects or a change of phase. Axes 1, 2 and 3 are x, y and z, which lie along or near each cell's a, b and c. In the polar phase a is the long axis, and c points along the polarisation as counted from the fluorite structure. The tetragonal phase has a cell like the fluorite's, and its fourfold axis is that of its largest shift, which is usually a. d33f is along the normal of the film, with the plane across it clamped. A mean is a third of the trace. Stiffnesses are the slopes of the stress in the strained state, and C13 is that of σ3. The effective polar frequency is that at which one vibration with all the Born charges' strength would give the ions' part of the permittivity. The shifts are means along axis 3, for a field or a strain along it, and linearity is tested only there. Coordinations are Hoppe's effective ones.", "known_errors": ["Mean errors of r²SCAN+rVV10 against measurements at room temperature, with marks that were set beforehand: monoclinic and polar fluorites' static permittivity, 17% on 4 values (mark 25%); bulk yttria-stabilised zirconia's static permittivity, 21% on 4 values (mark 20%) and 44% on 1 change with doping, which misses; doped tetragonal and cubic films' static permittivity, 41% on 6 values (mark 25%), which misses; yttria-stabilised zirconia's optical permittivity, 9% on 1 value (mark 10%).", "For HfO2 and its alloys alone, the sizes were off by these amounts: static permittivity −31 to +145% (8 values).", "For ZrO2 and its alloys alone, the sizes were off by these amounts: static permittivity −11 to +27% (6 values); optical permittivity +9% (1 value).", "Laboratories differ by up to about half on these permittivities. Stiffnesses, piezoelectric constants, strained films and uncompensated vacancies weren't checked against measurements.", "Against denser k-meshes, in one or two doped cells, the semilocal permittivities, stiffnesses and e33 moved by 0.2% at most, and the shears' e by under 2%, but the one k-point splits tetragonal HfO2's two equal principal values by up to 6%.", "In 16 polar cells VASP, along our DFT code's patterns of shifts, differed on average by 2.9% in the ions' part of ε33, 3.7% in e33 and 0.6% in C33.", "In 3 doped hafnias, the standard deviation between two or three quasi-random arrangements was 0 to 2% in the monoclinic phase's mean static permittivity, 1 to 5% in the polar one's, 18 to 39% in the tetragonal one's and 7 to 43% in e33.", "In 5 doped zirconias, the standard deviation between two or three quasi-random arrangements was 0 to 1% in the monoclinic phase's mean static permittivity, 1 to 10% in the polar one's, 2 to 7% in the tetragonal one's and 3 to 32% in e33."], "phases": {"polar orthorhombic (Pca2₁)": {"mean_static_permittivity": {"r²SCAN+rVV10": 20.0, "r²SCAN": 20.6, "PBEsol": 21.2, "LDA": 20.2}, "static_permittivity_normal_to_the_film": {"r²SCAN+rVV10": 20.7, "r²SCAN": 21.4, "PBEsol": 21.8, "LDA": 20.5}, "static_permittivity_11_22_33": {"r²SCAN+rVV10": [18.2, 20.6, 21.1], "r²SCAN": [18.7, 21.3, 21.8], "PBEsol": [19.4, 22.3, 22.0], "LDA": [18.5, 21.3, 20.7]}, "mean_optical_permittivity": {"r²SCAN+rVV10": 4.75, "r²SCAN": 4.72, "PBEsol": 5.15, "LDA": 5.18}, "e33_C_per_m2": {"r²SCAN+rVV10": -1.66, "r²SCAN": -1.51, "PBEsol": -1.59, "LDA": -1.76}, "e31_C_per_m2": {"r²SCAN+rVV10": -1.42, "r²SCAN": -1.67, "PBEsol": -1.42, "LDA": -1.17}, "e32_C_per_m2": {"r²SCAN+rVV10": -1.75, "r²SCAN": -1.74, "PBEsol": -1.7, "LDA": -1.66}, "e15_C_per_m2": {"r²SCAN+rVV10": -0.22, "r²SCAN": -0.28, "PBEsol": -0.22, "LDA": -0.15}, "e24_C_per_m2": {"r²SCAN+rVV10": 0.63, "r²SCAN": 0.63, "PBEsol": 0.67, "LDA": 0.69}, "d33f_pm_per_V": {"r²SCAN+rVV10": -4.83, "r²SCAN": -5.6, "PBEsol": -4.99, "LDA": -4.19}, "C11_C22_C33_GPa": {"r²SCAN+rVV10": [454, 414, 412], "r²SCAN": [431, 414, 417], "PBEsol": [432, 394, 394], "LDA": [470, 412, 405]}, "C23_C13_C12_GPa": {"r²SCAN+rVV10": [143, 138, 191], "r²SCAN": [143, 129, 180], "PBEsol": [139, 136, 184], "LDA": [148, 154, 206]}, "C44_C55_C66_GPa": {"r²SCAN+rVV10": [105, 109, 155], "r²SCAN": [103, 102, 150], "PBEsol": [97, 101, 146], "LDA": [102, 111, 157]}, "gap_eV": {"r²SCAN+rVV10": 4.99, "r²SCAN": 4.99, "PBEsol": 4.38, "LDA": 4.37, "HSE06": 6.16}, "lattice_constants_A": {"r²SCAN+rVV10": [5.229, 4.918, 5.036], "r²SCAN": [5.244, 4.929, 5.054], "PBEsol": [5.227, 4.917, 5.035], "LDA": [5.182, 4.878, 4.989]}, "what_explains_them_in_r²SCAN+rVV10": {"angles_deg": [90.0, 87.8, 90.0], "volume_per_cation_site_A3": 32.35, "density_g_per_cm3": 10.803, "by_element": {"Hf": {"coordination": 6.8, "bond_A": 2.117, "bader_charge_e": 2.73, "mean_born_charge_e": 5.2, "shift_against_O_pm_per_MV_per_cm": 0.65, "shift_against_O_pm_per_percent_of_strain": -1.14}, "O": {"coordination": 3.4, "bond_A": 2.116, "bader_charge_e": -1.36, "mean_born_charge_e": -2.6}}, "mean_stress_in_the_plane_GPa": -8.8, "anions'_mean_polar_shift_A": 0.299, "effective_polar_frequency_per_cm": 325, "ions'_part_of_the_permittivity_33": {"linear": 16.5, "between fields of ±1 MV/cm": 16.5}, "with_the_ions_clamped": {"e33_C_per_m2": 0.63, "C33_GPa": 470}, "ions'_part_of_e33_C_per_m2": {"linear": -2.29, "between strains of ±0.5%": -2.29}}}, "tetragonal (P4₂/nmc)": {"orientation": "It has its fourfold axis at about 45° to the film's normal.", "mean_static_permittivity": {"r²SCAN+rVV10": 48.3, "r²SCAN": 57.2, "PBEsol": 52.0, "LDA": 41.6}, "static_permittivity_normal_to_the_film": {"r²SCAN+rVV10": 51.0, "r²SCAN": 61.0, "PBEsol": 55.5, "LDA": 43.4}, "static_permittivity's_principal_values": {"r²SCAN+rVV10": [16.3, 53.7, 75.0], "r²SCAN": [16.2, 62.6, 92.8], "PBEsol": [17.4, 56.9, 81.7], "LDA": [17.7, 46.3, 60.8]}, "mean_optical_permittivity": {"r²SCAN+rVV10": 4.76, "r²SCAN": 4.73, "PBEsol": 5.18, "LDA": 5.22}, "gap_eV": {"r²SCAN+rVV10": 5.19, "r²SCAN": 5.25, "PBEsol": 4.54, "LDA": 4.42, "HSE06": 6.35}, "lattice_constants_A": {"r²SCAN+rVV10": [5.198, 4.918, 5.074], "r²SCAN": [5.227, 4.929, 5.089], "PBEsol": [5.19, 4.917, 5.073], "LDA": [5.119, 4.878, 5.028]}, "share_of_Hf_and_Zr_with_eight_bonds_of_those_that_vacancies_allow": {"r²SCAN+rVV10": 1.0, "r²SCAN": 1.0, "PBEsol": 1.0, "LDA": 1.0}, "what_explains_them_in_r²SCAN+rVV10": {"angles_deg": [90.0, 87.8, 90.0], "volume_per_cation_site_A3": 32.41, "density_g_per_cm3": 10.786, "by_element": {"Hf": {"coordination": 6.6, "bond_A": 2.124, "bader_charge_e": 2.73, "mean_born_charge_e": 5.27, "shift_against_O_pm_per_MV_per_cm": 2.69}, "O": {"coordination": 3.3, "bond_A": 2.124, "bader_charge_e": -1.37, "mean_born_charge_e": -2.64}}, "mean_stress_in_the_plane_GPa": -7.7, "anions'_mean_tetragonal_shift_along_a_b_c_A": [0.27, 0.0, 0.0], "effective_polar_frequency_per_cm": 193, "ions'_part_of_the_permittivity_33": {"linear": 69.7, "between fields of ±1 MV/cm": 69.1}}}, "monoclinic (P2₁/c)": {"orientation": "It has its long axis (when stress-free) at about 45° to the film's normal, its twofold axis in the film's plane and the normal within its acute angle.", "mean_static_permittivity": {"r²SCAN+rVV10": 29.3, "r²SCAN": 32.6, "PBEsol": 28.8, "LDA": 24.7}, "static_permittivity_normal_to_the_film": {"r²SCAN+rVV10": 21.6, "r²SCAN": 22.4, "PBEsol": 22.1, "LDA": 20.4}, "static_permittivity's_principal_values": {"r²SCAN+rVV10": [15.5, 22.9, 49.5], "r²SCAN": [15.9, 24.3, 57.7], "PBEsol": [16.4, 23.5, 46.6], "LDA": [15.7, 21.4, 37.0]}, "mean_optical_permittivity": {"r²SCAN+rVV10": 4.56, "r²SCAN": 4.53, "PBEsol": 4.94, "LDA": 4.97}, "gap_eV": {"r²SCAN+rVV10": 5.13, "r²SCAN": 5.14, "PBEsol": 4.49, "LDA": 4.46, "HSE06": 6.3}, "lattice_constants_A": {"r²SCAN+rVV10": [5.176, 4.918, 5.47], "r²SCAN": [5.187, 4.929, 5.493], "PBEsol": [5.177, 4.917, 5.47], "LDA": [5.139, 4.878, 5.414]}, "what_explains_them_in_r²SCAN+rVV10": {"angles_deg": [90.0, 83.9, 90.0], "volume_per_cation_site_A3": 34.62, "density_g_per_cm3": 10.097, "by_element": {"Hf": {"coordination": 6.2, "bond_A": 2.103, "bader_charge_e": 2.73, "mean_born_charge_e": 5.23, "shift_against_O_pm_per_MV_per_cm": 0.56}, "O": {"coordination": 3.1, "bond_A": 2.107, "bader_charge_e": -1.37, "mean_born_charge_e": -2.61}}, "mean_stress_in_the_plane_GPa": -1.2, "effective_polar_frequency_per_cm": 252, "ions'_part_of_the_permittivity_33": {"linear": 14.6, "between fields of ±1 MV/cm": 14.6}}}}, "changes": {"from": "HfO2, as a (101) film at 0% biaxial strain", "the polar phase's static permittivity normal to the film": {"r²SCAN+rVV10": 0.7, "r²SCAN": 0.8, "PBEsol": 0.7, "LDA": 0.6, "methods_agree_on_the_sign": "yes"}, "the polar phase's e33, in C/m²": {"r²SCAN+rVV10": -0.26, "r²SCAN": -0.24, "PBEsol": -0.25, "LDA": -0.29, "methods_agree_on_the_sign": "yes"}, "the polar phase's d33 with its plane clamped, in pm/V": {"r²SCAN+rVV10": -1.49, "r²SCAN": -1.87, "PBEsol": -1.59, "LDA": -1.27, "methods_agree_on_the_sign": "yes"}, "the tetragonal phase's static permittivity normal to the film, with its fourfold axis at about 45° to the film's normal": {"r²SCAN+rVV10": -10.1, "r²SCAN": -25.9, "PBEsol": -9.9, "LDA": -2.1, "methods_agree_on_the_sign": "yes"}, "the monoclinic phase's static permittivity normal to the film, with its long axis (when stress-free) at about 45° to the film's normal, its twofold axis in the film's plane and the normal within its acute angle": {"r²SCAN+rVV10": -108.2, "r²SCAN": -8.3, "PBEsol": -66.0, "LDA": -28.4, "methods_agree_on_the_sign": "yes", "note": "In at least one method the other case's monoclinic cell is far from its pure phase."}}, "r²SCAN+rVV10_structure_of_the_polar_phase": {"cell_A": [[10.456, 0.0, 0.185], [0.0, 9.836, 0.0], [0.203, 0.0, 10.07]], "fractional_positions": {"Hf": "0.9831 0.9911 0.9997; 0.9831 0.9911 0.4997; 0.0169 0.7604 0.7504; 0.0169 0.7604 0.2504; 0.9831 0.4911 0.9997; 0.9831 0.4911 0.4997; 0.0169 0.2604 0.7504; 0.0169 0.2604 0.2504; 0.7670 0.9897 0.7504; 0.7670 0.9897 0.2504; 0.7330 0.7588 0.9997; 0.7330 0.7588 0.4997; 0.7670 0.4897 0.7504; 0.7670 0.4897 0.2504; 0.7330 0.2588 0.9997; 0.7330 0.2588 0.4997; 0.4831 0.9911 0.9997; 0.4831 0.9911 0.4997; 0.5170 0.7604 0.7504; 0.5170 0.7604 0.2504; 0.4831 0.4911 0.9997; 0.4831 0.4911 0.4997; 0.5170 0.2604 0.7504; 0.5170 0.2604 0.2504; 0.2670 0.9897 0.7504; 0.2670 0.9897 0.2504; 0.2330 0.7588 0.9997; 0.2330 0.7588 0.4997; 0.2670 0.4897 0.7504; 0.2670 0.4897 0.2504; 0.2330 0.2588 0.9997; 0.2330 0.2588 0.4997", "O": "0.8691 0.8533 0.8755; 0.8822 0.8518 0.6253; 0.8691 0.8533 0.3755; 0.8822 0.8518 0.1253; 0.9351 0.5863 0.8149; 0.8135 0.5874 0.5655; 0.9351 0.5863 0.3149; 0.8135 0.5874 0.0656; 0.8691 0.3533 0.8755; 0.8822 0.3518 0.6253; 0.8691 0.3533 0.3755; 0.8822 0.3518 0.1253; 0.9351 0.0863 0.8149; 0.8135 0.0874 0.5656; 0.9351 0.0863 0.3149; 0.8135 0.0874 0.0656; 0.6192 0.8967 0.8755; 0.6322 0.8982 0.6253; 0.6192 0.8967 0.3755; 0.6322 0.8982 0.1253; 0.6850 0.6637 0.8148; 0.5634 0.6627 0.5656; 0.6850 0.6637 0.3148; 0.5634 0.6627 0.0656; 0.6192 0.3967 0.8755; 0.6322 0.3982 0.6253; 0.6192 0.3967 0.3755; 0.6322 0.3982 0.1253; 0.6850 0.1637 0.8148; 0.5634 0.1627 0.5656; 0.6850 0.1637 0.3148; 0.5634 0.1627 0.0656; 0.3691 0.8533 0.8755; 0.3822 0.8518 0.6253; 0.3691 0.8533 0.3755; 0.3822 0.8518 0.1253; 0.4351 0.5863 0.8149; 0.3135 0.5874 0.5656; 0.4351 0.5863 0.3149; 0.3135 0.5874 0.0656; 0.3691 0.3533 0.8755; 0.3822 0.3518 0.6253; 0.3691 0.3533 0.3755; 0.3822 0.3518 0.1253; 0.4351 0.0863 0.8149; 0.3135 0.0874 0.5655; 0.4351 0.0863 0.3149; 0.3135 0.0874 0.0656; 0.1192 0.8967 0.8755; 0.1322 0.8982 0.6253; 0.1192 0.8967 0.3755; 0.1322 0.8982 0.1253; 0.1850 0.6637 0.8148; 0.0634 0.6627 0.5656; 0.1850 0.6637 0.3148; 0.0634 0.6627 0.0656; 0.1192 0.3967 0.8755; 0.1322 0.3982 0.6253; 0.1192 0.3967 0.3755; 0.1322 0.3982 0.1253; 0.1850 0.1637 0.8148; 0.0634 0.1627 0.5656; 0.1850 0.1637 0.3148; 0.0634 0.1627 0.0656"}}, "notes_on_the_results": {"doubts": ["In every method the monoclinic cell lies 31 to 33% of the way from the pure phase to the tetragonal phase, so its permittivity can be far from an undistorted one's."]}, "run_times": ["one phase's search with PET-MAD, and its r²SCAN+rVV10 relaxations in our DFT code, 3 runs (96 atoms): 83 to 106 s each on 4 vCPUs (AMD EPYC).", "one phase's r²SCAN+rVV10 relaxations in our DFT code as a clamped film, with starts and steps from PET-MAD, 3 runs (96 atoms): 131 to 452 s each on 8 vCPUs (AMD EPYC, Intel Xeon).", "r²SCAN+rVV10 relaxations and responses to fields and strains, for 3 phases, in our DFT code (96 atoms): 4,356 s on 16 vCPUs (AMD EPYC).", "the phases relaxed again in r²SCAN, in our DFT code, with steps from PET-MAD (96 atoms): 1,051 s on 8 vCPUs (Intel Xeon).", "r²SCAN relaxations and responses to fields and strains, for 3 phases, in our DFT code (96 atoms): 4,100 s on 16 vCPUs (Intel Xeon).", "the phases relaxed again in PBEsol, in our DFT code, with steps from PET-MAD (96 atoms): 1,171 s on 8 vCPUs (Intel Xeon).", "PBEsol relaxations and responses to fields and strains, for 3 phases, in our DFT code (96 atoms): 2,274 s on 16 vCPUs (Intel Xeon).", "the phases relaxed again in LDA, in our DFT code, with steps from PET-MAD (96 atoms): 478 s on 8 vCPUs (Intel Xeon).", "LDA relaxations and responses to fields and strains, for 3 phases, in our DFT code (96 atoms): 2,689 s on 16 vCPUs (Intel Xeon).", "HSE06 single points in our DFT code, with a search for lower electronic states (96 atoms): 2,390 s on 16 vCPUs (Intel Xeon)."]}